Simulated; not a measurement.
{"formula": "Mg2Si2AsP3", "space_group": "C2", "property": "point defect", "of": {"defect": "Si vacancy"}, "method": {"name": "r²SCAN supercell at one k-point, searched from several starting structures in PBEsol, corrected for its size, and set against HSE06's band edges", "program": "VASP 6.6.1, with our DFT code for the band edges and the permittivity, and pydefect 0.10.1 for the correction", "known_error": "This sort of defect wasn't checked systematically, but donors' levels deeper than 0.1 eV were 0.4 eV from measured ones on average, and anion vacancies' 0.6 eV; formation energies were 0.5 eV off for Schottky and Frenkel pairs, nearly all in halides, and a like calculation of neutral oxygen vacancies was 0.8 eV off."}, "notes": ["Charges from +2 to −4 were calculated, in a supercell of 48 atoms whose images lie 10.5 Å apart. There, at one mean-value k-point, away from Γ, VASP relaxed 59 defect structures with PBEsol, and then, with r²SCAN, the best at each charge that the defect held. A relaxation stops, often at its first step in the second functional, once it is predicted to gain under 4 meV more in the first or 8 meV in the second, and that gain is counted. One that runs out of steps may have up to 50 meV left. The size correction (after Kumagai and Oba) uses a static permittivity of 10.2 to 10.6 by axis.", "The remaining notes are on the crystal's structure and ground state.", "The gap in r²SCAN is typically 20 to 30% too narrow, by our tests."], "caution": "Some of these results are doubtful; see the notes after them.", "structure": {"cell": {"a": 11.771, "b": 5.752, "c": 5.788, "beta": 118.86}, "sites": [["Mg", "4c", 0.129, 0, 0.8723], ["Si", "4c", 0.127, 0.512, 0.3821], ["As", "2a", 0, 0.2937, 0], ["P", "2b", 0, 0.7171, 0.5], ["P", "4c", 0.2502, 0.2594, 0.7063]], "relaxed_in": "r²SCAN", "starting_structure": "a calculated one from the Open Quantum Materials Database"}, "values": {"host_band_gap_eV": 1.93, "stable_charges": [2, 1, 0, -2], "further_charges_may_be_stable": true, "transition_levels": [{"charges": "+2/+1", "above_valence_band_eV": 0.68, "below_conduction_band_eV": 1.25}, {"charges": "+1/0", "above_valence_band_eV": 0.82, "below_conduction_band_eV": 1.11}, {"charges": "0/-2", "above_valence_band_eV": 1.87, "below_conduction_band_eV": 0.06}], "formation_energy_with_fermi_level_at_valence_band_top_eV": {"+2": 1.13, "+1": 1.81, "0": 2.63, "-1": 4.56, "-2": 6.38, "-3": 8.71, "-4": 10.94}, "formation_energy_with_fermi_level_in_mid_gap_eV": 2.63, "growth_for_these_energies": {"favours_the_defect": "most", "chemical_potentials_from_elements_at_0_K_eV": {"Si": -0.28}, "in_equilibrium_with": ["solid MgSiAs₂ from the Materials Project", "solid Mg₃As₂ from the Materials Project", "solid MgAs₄ from the Materials Project"]}, "opposite_growth": {"chemical_potentials_from_elements_at_0_K_eV": {"Si": 0.0}, "in_equilibrium_with": ["elemental Si"], "adds_to_formation_energy_eV": 0.28}, "unpaired_electrons": {"+2": 0, "+1": 1, "0": 0, "-2": 0}, "capture_of_a_carrier": {"charge_before": 1, "captures": "electron", "zero_phonon_line_eV": 1.11, "relaxation_energy_eV": 0.61, "mean_phonon_energy_meV": 26, "huang_rhys_factor": 23.2, "classical_barrier_to_nonradiative_capture_eV": 0.1, "emission_peak_if_radiative_eV": 0.5, "emission_width_at_300_K_eV": 0.44}}, "ground_state": {"method": "r²SCAN", "program": "our DFT code", "energy_above_hull_meV_per_atom": 3, "magnetic_order": "none"}, "notes_on_the_results": {"notes": ["Aligned by the mean electrostatic potential, HSE06's valence-band top lies 0.29 eV below r²SCAN's, and its conduction-band bottom 0.07 eV above r²SCAN's, whose gap is 1.58 eV with the supercell's settings. Unless it is said below, a deep level stays put while those edges move, so its depth changes by that edge's shift.", "The level (0/−2) takes more than one electron at once, but there the charge −1 lies 0.05 eV higher, so near that a negative U isn't shown.", "At a charge of −2, one As atom nearby moves 1.7 Å towards the site, and then has 2 P at 2.34 to 2.38 Å and 1 Mg at 2.72 Å. At a charge of 0, one As atom nearby moves 2.2 Å, into the empty site, and then has 3 P at 2.36 Å. At a charge of +1, with one unpaired electron and 50% of the atoms' spin on one Si, one As atom nearby moves 2.1 Å, into the empty site, and then has 3 P at 2.35 Å. At a charge of +2, one As atom nearby moves 2.1 Å, into the empty site, and then has 3 P at 2.35 Å.", "At a charge of −4 it or the atoms near it can rearrange, but the best such structure that was found misses being stable by 0.70 eV where it comes nearest: its 3 nearest P (at first 2.26 Å away) move about 0.05 Å inwards, and its nearest As (at first 2.35 Å away) moves about 0.2 Å inwards.", "These energies put the crystal 3 meV per atom above its competing phases of other formulas, which is within the functional's error, so it is taken as level with them, which narrows the chemical potentials' range or fixes them.", "At a charge of +1 the defect can capture an electron from the conduction-band bottom, which frees 1.11 eV. The atoms then move, by 3.9 amu^½ Å in mass-weighted distance, and give 0.61 eV to phonons, so the emission peaks at 0.50 eV. Of that relaxation, 0.04 eV is the correction for the cell's size, mostly for the ions' polarisation beyond it. The motion and its forces are only those within the cell. By the forces that set off that motion, the phonons' mean energy is 26 meV, and so the Huang–Rhys factor is 23. That makes the band 0.30 eV wide at half its height in the cold, and 0.44 eV at 300 K. The two states' parabolas cross 0.10 eV up, which is the classical barrier to capture without light. Any error in HSE06's gap passes into these energies. Stiff modes rule the phonons' mean energy, so the Huang–Rhys factor is a lower bound. In our tests in GaN, this method's emission peaks were 0.15 to 0.9 eV too low.", "At a charge of −2 or above, the vacancy's holes can bond the anions around it in many ways. So further starting structures brought those anions together, or moved one towards the empty site. The most promising new structures, if any, were also relaxed in r²SCAN, and count where it finds them clearly lower. A still lower one isn't ruled out. That near the conduction-band bottom, and at so high a charge, (0/−2) may not lie in the gap at all, given the error of the correction for the cell's size.", "At a charge of −3, where it isn't stable, the last carriers may be the band's own, which only so small a cell holds near the defect. The size correction reaches 3.6 eV, so the energy at a charge of −3 and −4 is less sure. The level (0/−2) lies inside r²SCAN's own conduction band, and would leave the gap if it moved with that edge to HSE06's. The charge +1 is stable by only 0.07 eV, which is within this method's error, so it may not be stable at all. At a charge of 0, +1 and +2 it has in effect become As on Si's site beside a vacancy of As. No barrier to that change was calculated, so a plain vacancy may persist, with other levels. Only the nearest neighbours are listed, so longer bonds may be left out."]}, "run_times": {"this_property": ["Our DFT code, r²SCAN single point (8 atoms, 60 k-points): 11 s on 4 vCPUs (AMD EPYC).", "Our DFT code, HSE06 single point with band energies (8 atoms, 60 k-points, bands at 4 k-points): 62 s on 16 vCPUs (AMD EPYC).", "Our DFT code, r²SCAN single point with band energies (8 atoms, 5×5×5 k-mesh, bands at 4 k-points): 10 s on 4 vCPUs (AMD EPYC).", "Our DFT code, r²SCAN DFPT Γ-point phonons, permittivity and Born charges with their ground state (8 atoms, 96 k-points, further k-points of its own for the field's response): 38 s on 16 vCPUs (AMD EPYC).", "pydefect, finite-size charge corrections, 55 runs: 2 to 4 s each on 4 vCPUs, summing to 2.2 min.", "Its runs, timed or not, include those on the perfect crystal, and any on an element, but not those behind its hull of competing phases."]}}